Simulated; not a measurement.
{"material": "amorphous B₂Ca₂O₅ on GaN", "family": "amorphous insulators on GaN and silicon carbide", "design": {"channel": "GaN", "host": "Ca", "guest": "B", "share": 0.5, "nitrogen": 0}, "what": "one periodic stack of amorphous B₂Ca₂O₅ and GaN(0001), with two interfaces", "formula": "Ca28Ga120B28H18N120O79", "method": "Quenched from the melt with the learned potential PET-MAD, and partly relaxed in r²SCAN with the channel's inner planes held. The barriers use this stack's line-up, HSE06 edges for the channel, and dielectric-dependent PBE0 edges for the vibrating glass. The channel is two mirrored halves, whose backs are capped with hydrogen and face each other across a gap.", "check_against_measurements": {"summary": "Barriers for holes were compared with 18 photoemission values from three groups, mostly of simple oxides on GaN. A change of insulator within one group's values was 0.63 eV off, against 1.03 eV for predicting no change, but among the metal oxides alone it was hardly better than predicting no change. Barriers for electrons failed the same check (1.6 eV off, no better than no change), and oxynitrides, the interface's own dipole and the other properties are unchecked.", "properties": {"barrier for holes": {"bar": "missed, with an error in a change of 0.63 eV, where 0.5 was allowed and predicting no change gives 1.03", "least_change_taken_as_resolved": "0.65 eV"}}, "failed": {"barrier for electrons": "an error in a change of 1.63 eV, against a bar of 0.50 and 1.60 for predicting no change"}}, "known_limit": "Against 12 measured cases on GaN and SiC, ten of this method's conduction edges were within about 0.8 eV, as often high as low. MgO's was about 3 eV too low, and that of an oxide of Al and Ti 1.5 eV too high. So a change in the barrier for electrons between insulators was no better than predicting none.", "caveats": ["By our own rule, a cell is partly crystallised if its cations' strongest Bragg peak is over half a perfect crystal's. Glassy ones have 0.15 to 0.4 of it, and some lie between.", "The hybrid's gaps of these glasses can miss those of real films by about 2 eV either way. Silica's is 9.9 eV against a measured 8.9 (Afanas'ev and Stesmans, 2000), and MgO's barriers on GaN are 2.3 eV for holes and 0.1 for electrons, against a measured 1.2 and 2.8 (Supardan and colleagues, 2019)."], "quench_ps": 13.8, "partly_crystallised": false, "strongest_bragg_peak_of_the_cations": 0.162, "barriers_ev": {"electrons": 3.281, "holes": 0.813}, "r2scan_gap_at_one_k_point_ev": 0.751, "largest_force_left_ev_angstrom": 0.208, "structure_from_learned_potential": {"lattice_angstrom": [[9.567, 5.524, 0.0], [-9.567, 5.524, 0.0], [0.0, 0.0, 50.53]], "sites_fractional": [["Ga", 0.9973, 0.5012, 0.5547], ["Ga", 0.1648, 0.8335, 0.5557], ["Ga", 0.0039, 0.9968, 0.5554], ["Ga", 0.1668, 0.3375, 0.5572], ["Ga", 0.3351, 0.6666, 0.5532], ["Ga", 0.3333, 0.1672, 0.5485], ["Ga", 0.4988, 0.5074, 0.5548], ["Ga", 0.6729, 0.8382, 0.5547], ["Ga", 0.5016, 0.004, 0.5551], ["Ga", 0.6674, 0.3278, 0.5562], ["Ga", 0.8354, 0.6624, 0.555], ["Ga", 0.8326, 0.1618, 0.5565], ["N", 0.1679, 0.6688, 0.5429], ["N", 0.3321, 0.9994, 0.5417], ["N", 0.1669, 0.1693, 0.5426], ["N", 0.3315, 0.4986, 0.5413], ["N", 0.5034, 0.8372, 0.5429], ["N", 0.5019, 0.3375, 0.544], ["N", 0.6709, 0.6692, 0.5428], ["N", 0.8411, 0.0018, 0.5422], ["N", 0.6695, 0.1653, 0.5421], ["N", 0.8282, 0.4943, 0.542], ["N", 0.9986, 0.8294, 0.542], ["N", 0.997, 0.3325, 0.5437], ["Ga", 0.1665, 0.6669, 0.5039], ["Ga", 0.333, 0.998, 0.503], ["Ga", 0.1647, 0.1673, 0.5034], ["Ga", 0.3325, 0.499, 0.5034], ["Ga", 0.5009, 0.8342, 0.5039], ["Ga", 0.5025, 0.3358, 0.5036], ["Ga", 0.668, 0.6676, 0.504], ["Ga", 0.8346, 0.0007, 0.5039], ["Ga", 0.6678, 0.1667, 0.5039], ["Ga", 0.8327, 0.4992, 0.5038], ["Ga", 0.9996, 0.8328, 0.5038], ["Ga", 0.9992, 0.3328, 0.5047], ["N", 0.0, 0.5, 0.4912], ["N", 0.1667, 0.8333, 0.4912], ["N", 0.0, 0.0, 0.4912], ["N", 0.1667, 0.3333, 0.4912], ["N", 0.3333, 0.6667, 0.4912], ["N", 0.3333, 0.1667, 0.4912], ["N", 0.5, 0.5, 0.4912], ["N", 0.6667, 0.8333, 0.4912], ["N", 0.5, 0.0, 0.4912], ["N", 0.6667, 0.3333, 0.4912], ["N", 0.8333, 0.6667, 0.4912], ["N", 0.8333, 0.1667, 0.4912], ["Ga", 0.0, 0.5, 0.4525], ["Ga", 0.1667, 0.8333, 0.4525], ["Ga", 0.0, 0.0, 0.4525], ["Ga", 0.1667, 0.3333, 0.4525], ["Ga", 0.3333, 0.6667, 0.4525], ["Ga", 0.3333, 0.1667, 0.4525], ["Ga", 0.5, 0.5, 0.4525], ["Ga", 0.6667, 0.8333, 0.4525], ["Ga", 0.5, 0.0, 0.4525], ["Ga", 0.6667, 0.3333, 0.4525], ["Ga", 0.8333, 0.6667, 0.4525], ["Ga", 0.8333, 0.1667, 0.4525], ["N", 0.1667, 0.6667, 0.4398], ["N", 0.3333, 1.0, 0.4398], ["N", 0.1667, 0.1667, 0.4398], ["N", 0.3333, 0.5, 0.4398], ["N", 0.5, 0.8333, 0.4398], ["N", 0.5, 0.3333, 0.4398], ["N", 0.6667, 0.6667, 0.4398], ["N", 0.8333, 1.0, 0.4398], ["N", 0.6667, 0.1667, 0.4398], ["N", 0.8333, 0.5, 0.4398], ["N", 0.0, 0.8333, 0.4398], ["N", 1.0, 0.3333, 0.4398], ["Ga", 0.1667, 0.6667, 0.4011], ["Ga", 0.3333, 1.0, 0.4011], ["Ga", 0.1667, 0.1667, 0.4011], ["Ga", 0.3333, 0.5, 0.4011], ["Ga", 0.5, 0.8333, 0.4011], ["Ga", 0.5, 0.3333, 0.4011], ["Ga", 0.6667, 0.6667, 0.4011], ["Ga", 0.8333, 1.0, 0.4011], ["Ga", 0.6667, 0.1667, 0.4011], ["Ga", 0.8333, 0.5, 0.4011], ["Ga", 0.0, 0.8333, 0.4011], ["Ga", 1.0, 0.3333, 0.4011], ["N", 0.0, 0.5, 0.3884], ["N", 0.1667, 0.8333, 0.3884], ["N", 0.0, 0.0, 0.3884], ["N", 0.1667, 0.3333, 0.3884], ["N", 0.3333, 0.6667, 0.3884], ["N", 0.3333, 0.1667, 0.3884], ["N", 0.5, 0.5, 0.3884], ["N", 0.6667, 0.8333, 0.3884], ["N", 0.5, 0.0, 0.3884], ["N", 0.6667, 0.3333, 0.3884], ["N", 0.8333, 0.6667, 0.3884], ["N", 0.8333, 0.1667, 0.3884], ["Ga", 0.0, 0.5, 0.3497], ["Ga", 0.1667, 0.8333, 0.3497], ["Ga", 0.0, 0.0, 0.3497], ["Ga", 0.1667, 0.3333, 0.3497], ["Ga", 0.3333, 0.6667, 0.3497], ["Ga", 0.3333, 0.1667, 0.3497], ["Ga", 0.5, 0.5, 0.3497], ["Ga", 0.6667, 0.8333, 0.3497], ["Ga", 0.5, 0.0, 0.3497], ["Ga", 0.6667, 0.3333, 0.3497], ["Ga", 0.8333, 0.6667, 0.3497], ["Ga", 0.8333, 0.1667, 0.3497], ["N", 0.1667, 0.6667, 0.337], ["N", 0.3333, 1.0, 0.337], ["N", 0.1667, 0.1667, 0.337], ["N", 0.3333, 0.5, 0.337], ["N", 0.5, 0.8333, 0.337], ["N", 0.5, 0.3333, 0.337], ["N", 0.6667, 0.6667, 0.337], ["N", 0.8333, 1.0, 0.337], ["N", 0.6667, 0.1667, 0.337], ["N", 0.8333, 0.5, 0.337], ["N", 0.0, 0.8333, 0.337], ["N", 1.0, 0.3333, 0.337], ["H", 0.3333, 1.0, 0.3168], ["H", 0.1667, 0.1667, 0.3168], ["H", 0.3333, 0.5, 0.3168], ["H", 0.5, 0.8333, 0.3168], ["H", 0.6667, 0.6667, 0.3168], ["H", 0.6667, 0.1667, 0.3168], ["H", 0.8333, 0.5, 0.3168], ["H", 0.0, 0.8333, 0.3168], ["H", 1.0, 0.3333, 0.3168], ["Ga", 0.9952, 0.4986, 0.9981], ["Ga", 0.1724, 0.8342, 0.0081], ["Ga", 0.0032, 0.9994, 0.9967], ["Ga", 0.179, 0.3369, 0.9986], ["Ga", 0.335, 0.6693, 0.9988], ["Ga", 0.33, 0.1582, 0.9964], ["Ga", 0.5111, 0.5191, 0.0001], ["Ga", 0.6512, 0.807, 0.001], ["Ga", 0.5018, 0.993, 0.9997], ["Ga", 0.663, 0.3313, 0.9971], ["Ga", 0.8389, 0.6647, 0.9983], ["Ga", 0.8338, 0.1632, 0.0058], ["N", 0.1647, 0.6619, 0.0132], ["N", 0.341, 0.0008, 0.0138], ["N", 0.1663, 0.1644, 0.0116], ["N", 0.3376, 0.5065, 0.0128], ["N", 0.5001, 0.8295, 0.0137], ["N", 0.4945, 0.3351, 0.0099], ["N", 0.6813, 0.665, 0.0158], ["N", 0.827, 0.9891, 0.0102], ["N", 0.6655, 0.1635, 0.0121], ["N", 0.8297, 0.4949, 0.0124], ["N", 0.0045, 0.8352, 0.0125], ["N", 0.004, 0.3319, 0.0114], ["Ga", 0.1665, 0.6638, 0.052], ["Ga", 0.3362, 0.0028, 0.0523], ["Ga", 0.1671, 0.1664, 0.0502], ["Ga", 0.3344, 0.501, 0.0511], ["Ga", 0.4996, 0.8326, 0.0517], ["Ga", 0.4991, 0.3339, 0.0497], ["Ga", 0.6683, 0.6656, 0.0528], ["Ga", 0.8327, 0.9965, 0.051], ["Ga", 0.6651, 0.1671, 0.0515], ["Ga", 0.8322, 0.4995, 0.0505], ["Ga", 0.9977, 0.833, 0.0516], ["Ga", 0.0028, 0.3353, 0.0512], ["N", 0.0, 0.5, 0.0641], ["N", 0.1667, 0.8333, 0.0641], ["N", 0.0, 0.0, 0.0641], ["N", 0.1667, 0.3333, 0.0641], ["N", 0.3333, 0.6667, 0.0641], ["N", 0.3333, 0.1667, 0.0641], ["N", 0.5, 0.5, 0.0641], ["N", 0.6667, 0.8333, 0.0641], ["N", 0.5, 0.0, 0.0641], ["N", 0.6667, 0.3333, 0.0641], ["N", 0.8333, 0.6667, 0.0641], ["N", 0.8333, 0.1667, 0.0641], ["Ga", 0.0, 0.5, 0.1028], ["Ga", 0.1667, 0.8333, 0.1028], ["Ga", 0.0, 0.0, 0.1028], ["Ga", 0.1667, 0.3333, 0.1028], ["Ga", 0.3333, 0.6667, 0.1028], ["Ga", 0.3333, 0.1667, 0.1028], ["Ga", 0.5, 0.5, 0.1028], ["Ga", 0.6667, 0.8333, 0.1028], ["Ga", 0.5, 0.0, 0.1028], ["Ga", 0.6667, 0.3333, 0.1028], ["Ga", 0.8333, 0.6667, 0.1028], ["Ga", 0.8333, 0.1667, 0.1028], ["N", 0.1667, 0.6667, 0.1155], ["N", 0.3333, 1.0, 0.1155], ["N", 0.1667, 0.1667, 0.1155], ["N", 0.3333, 0.5, 0.1155], ["N", 0.5, 0.8333, 0.1155], ["N", 0.5, 0.3333, 0.1155], ["N", 0.6667, 0.6667, 0.1155], ["N", 0.8333, 1.0, 0.1155], ["N", 0.6667, 0.1667, 0.1155], ["N", 0.8333, 0.5, 0.1155], ["N", 0.0, 0.8333, 0.1155], ["N", 1.0, 0.3333, 0.1155], ["Ga", 0.1667, 0.6667, 0.1542], ["Ga", 0.3333, 1.0, 0.1542], ["Ga", 0.1667, 0.1667, 0.1542], ["Ga", 0.3333, 0.5, 0.1542], ["Ga", 0.5, 0.8333, 0.1542], ["Ga", 0.5, 0.3333, 0.1542], ["Ga", 0.6667, 0.6667, 0.1542], ["Ga", 0.8333, 1.0, 0.1542], ["Ga", 0.6667, 0.1667, 0.1542], ["Ga", 0.8333, 0.5, 0.1542], ["Ga", 0.0, 0.8333, 0.1542], ["Ga", 1.0, 0.3333, 0.1542], ["N", 0.0, 0.5, 0.1669], ["N", 0.1667, 0.8333, 0.1669], ["N", 0.0, 0.0, 0.1669], ["N", 0.1667, 0.3333, 0.1669], ["N", 0.3333, 0.6667, 0.1669], ["N", 0.3333, 0.1667, 0.1669], ["N", 0.5, 0.5, 0.1669], ["N", 0.6667, 0.8333, 0.1669], ["N", 0.5, 0.0, 0.1669], ["N", 0.6667, 0.3333, 0.1669], ["N", 0.8333, 0.6667, 0.1669], ["N", 0.8333, 0.1667, 0.1669], ["Ga", 0.0, 0.5, 0.2056], ["Ga", 0.1667, 0.8333, 0.2056], ["Ga", 0.0, 0.0, 0.2056], ["Ga", 0.1667, 0.3333, 0.2056], ["Ga", 0.3333, 0.6667, 0.2056], ["Ga", 0.3333, 0.1667, 0.2056], ["Ga", 0.5, 0.5, 0.2056], ["Ga", 0.6667, 0.8333, 0.2056], ["Ga", 0.5, 0.0, 0.2056], ["Ga", 0.6667, 0.3333, 0.2056], ["Ga", 0.8333, 0.6667, 0.2056], ["Ga", 0.8333, 0.1667, 0.2056], ["N", 0.1667, 0.6667, 0.2183], ["N", 0.3333, 1.0, 0.2183], ["N", 0.1667, 0.1667, 0.2183], ["N", 0.3333, 0.5, 0.2183], ["N", 0.5, 0.8333, 0.2183], ["N", 0.5, 0.3333, 0.2183], ["N", 0.6667, 0.6667, 0.2183], ["N", 0.8333, 1.0, 0.2183], ["N", 0.6667, 0.1667, 0.2183], ["N", 0.8333, 0.5, 0.2183], ["N", 0.0, 0.8333, 0.2183], ["N", 1.0, 0.3333, 0.2183], ["H", 0.3333, 1.0, 0.2384], ["H", 0.1667, 0.1667, 0.2384], ["H", 0.3333, 0.5, 0.2384], ["H", 0.5, 0.8333, 0.2384], ["H", 0.6667, 0.6667, 0.2384], ["H", 0.6667, 0.1667, 0.2384], ["H", 0.8333, 0.5, 0.2384], ["H", 0.0, 0.8333, 0.2384], ["H", 1.0, 0.3333, 0.2384], ["Ca", 0.372, 0.7504, 0.8933], ["B", 0.7055, 0.481, 0.6925], ["O", 0.8578, 0.3877, 0.8412], ["Ca", 0.3713, 0.9465, 0.7548], ["O", 0.6868, 0.3574, 0.6836], ["O", 0.7001, 0.8624, 0.591], ["B", 0.2813, 0.9409, 0.6957], ["B", 0.8015, 0.0794, 0.6512], ["O", 0.7788, 0.8074, 0.7816], ["O", 0.4824, 0.955, 0.9639], ["O", 0.8058, 0.6891, 0.7339], ["O", 0.9144, 0.5722, 0.6313], ["O", 0.9454, 0.1675, 0.6483], ["Ca", 0.5544, 0.7893, 0.7862], ["B", 0.6646, 0.9687, 0.9088], ["O", 0.8552, 0.6871, 0.9626], ["B", 0.138, 0.96, 0.6024], ["Ca", 0.9795, 0.6441, 0.8383], ["O", 0.61, 0.5367, 0.9127], ["O", 0.605, 0.8249, 0.9115], ["O", 0.9365, 0.0016, 0.7536], ["B", 0.5437, 0.3904, 0.9121], ["B", 0.4223, 0.7027, 0.6489], ["O", 0.0871, 0.4588, 0.7576], ["O", 0.984, 0.5054, 0.963], ["O", 0.8236, 0.6121, 0.6903], ["O", 0.7866, 0.5969, 0.787], ["O", 0.265, 0.4879, 0.841], ["O", 0.6444, 0.3065, 0.9622], ["Ca", 0.4658, 0.2118, 0.7065], ["O", 0.6126, 0.4933, 0.7091], ["O", 0.0897, 0.807, 0.7601], ["Ca", 0.0333, 0.8802, 0.7215], ["O", 0.9561, 0.3799, 0.6636], ["B", 0.9241, 0.7404, 0.8941], ["O", 0.7737, 0.3322, 0.751], ["B", 0.5599, 0.1614, 0.6037], ["O", 0.543, 0.1575, 0.63], ["O", 0.2651, 0.6048, 0.7259], ["O", 0.5066, 0.561, 0.5899], ["B", 0.4357, 0.6204, 0.6013], ["O", 0.0245, 0.5162, 0.7165], ["B", 0.0196, 0.5782, 0.8936], ["O", 0.8086, 0.0441, 0.9163], ["Ca", 0.7491, 0.2583, 0.8825], ["O", 0.4664, 0.8151, 0.7383], ["O", 0.462, 0.6458, 0.6278], ["Ca", 0.8022, 0.4872, 0.938], ["B", 0.403, 0.5929, 0.839], ["O", 0.8438, 0.6388, 0.5915], ["Ca", 0.0315, 0.6175, 0.6754], ["O", 0.6327, 0.6154, 0.6583], ["O", 0.9845, 0.3188, 0.8085], ["O", 0.8689, 0.6981, 0.8697], ["Ca", 0.5966, 0.5224, 0.7558], ["O", 0.4761, 0.6781, 0.8601], ["Ca", 0.1329, 0.1915, 0.6229], ["B", 0.7411, 0.6575, 0.7098], ["B", 0.8287, 0.9459, 0.772], ["B", 0.6333, 0.2503, 0.7456], ["O", 0.6855, 0.7413, 0.6989], ["O", 0.3484, 0.6576, 0.5894], ["B", 0.9217, 0.152, 0.9016], ["O", 0.2246, 0.3674, 0.9636], ["O", 0.6208, 0.328, 0.9053], ["Ca", 0.4257, 0.531, 0.9369], ["Ca", 0.9268, 0.5665, 0.7553], ["O", 0.4611, 0.6145, 0.8141], ["B", 0.8447, 0.7345, 0.7893], ["B", 0.1268, 0.5219, 0.7333], ["Ca", 0.8343, 0.2863, 0.7043], ["O", 0.4089, 0.3118, 0.9213], ["O", 0.536, 0.2889, 0.7507], ["B", 0.9179, 0.5835, 0.6047], ["O", 0.99, 0.6741, 0.9074], ["Ca", 0.1017, 0.4405, 0.9379], ["O", 0.4888, 0.0363, 0.59], ["B", 0.9362, 0.0656, 0.7276], ["Ca", 0.6633, 0.7023, 0.8809], ["Ca", 0.8938, 0.2307, 0.7667], ["Ca", 0.5876, 0.9466, 0.7029], ["B", 0.7526, 0.9892, 0.6043], ["O", 0.7454, 0.9729, 0.6317], ["O", 0.163, 0.8599, 0.5914], ["O", 0.1587, 0.3738, 0.6486], ["O", 0.3031, 0.8546, 0.9312], ["Ca", 0.2339, 0.5193, 0.7967], ["O", 0.2769, 0.5409, 0.9096], ["Ca", 0.0754, 0.834, 0.9443], ["O", 0.1592, 0.8412, 0.6848], ["O", 0.5655, 0.6708, 0.9723], ["Ca", 0.4855, 0.1328, 0.9358], ["O", 0.1309, 0.6536, 0.8075], ["B", 0.9213, 0.3495, 0.8255], ["O", 0.9787, 0.8146, 0.8009], ["O", 0.9952, 0.9896, 0.961], ["Ca", 0.1852, 0.1816, 0.9394], ["O", 0.5965, 0.0348, 0.9007], ["O", 0.3095, 0.7174, 0.6464], ["O", 0.6496, 0.2922, 0.592], ["O", 0.7273, 0.0981, 0.6696], ["O", 0.206, 0.0302, 0.6243], ["O", 0.8066, 0.1162, 0.5924], ["O", 0.2787, 0.0011, 0.7198], ["O", 0.9516, 0.4451, 0.9032], ["Ca", 0.1311, 0.4049, 0.8771], ["O", 0.3167, 0.7038, 0.9636], ["Ca", 0.7027, 0.6893, 0.6195], ["B", 0.2404, 0.778, 0.8], ["O", 0.757, 0.0059, 0.7803], ["B", 0.611, 0.6927, 0.6752], ["O", 0.2226, 0.8984, 0.799], ["O", 0.9909, 0.5304, 0.5906], ["O", 0.016, 0.0588, 0.709], ["O", 0.1082, 0.6235, 0.8729], ["O", 0.902, 0.1829, 0.8767], ["B", 0.0945, 0.8421, 0.7858], ["B", 0.3909, 0.6712, 0.7402], ["B", 0.3659, 0.836, 0.9527], ["O", 0.0452, 0.999, 0.5909], ["Ca", 0.1611, 0.5243, 0.618], ["O", 0.1681, 0.35, 0.5924], ["O", 0.8544, 0.125, 0.7263], ["O", 0.5899, 0.13, 0.7301], ["O", 0.2909, 0.084, 0.9632], ["O", 0.4354, 0.6003, 0.7558], ["B", 0.0242, 0.3124, 0.6556], ["O", 0.4096, 0.9989, 0.6831], ["O", 0.5122, 0.7411, 0.6708], ["Ca", 0.7827, 0.835, 0.9423], ["Ca", 0.3486, 0.9479, 0.6395], ["Ca", 0.7489, 0.3334, 0.642], ["O", 0.0471, 0.2305, 0.914], ["O", 0.9157, 0.8365, 0.9091], ["O", 0.3591, 0.7952, 0.7895]]}, "structure_after_r2scan": {"lattice_angstrom": [[9.567, 5.524, 0.0], [-9.567, 5.524, 0.0], [0.0, 0.0, 50.53]], "sites_fractional": [["Ga", 0.9971, 0.5017, 0.5548], ["Ga", 0.165, 0.835, 0.5564], ["Ga", 0.0023, 0.9964, 0.5556], ["Ga", 0.1673, 0.3379, 0.5579], ["Ga", 0.3359, 0.6668, 0.5532], ["Ga", 0.3337, 0.1676, 0.549], ["Ga", 0.499, 0.5058, 0.554], ["Ga", 0.6714, 0.8371, 0.5539], ["Ga", 0.502, 0.0044, 0.5555], ["Ga", 0.6674, 0.328, 0.5565], ["Ga", 0.8342, 0.6621, 0.5554], ["Ga", 0.8322, 0.1599, 0.5573], ["N", 0.1685, 0.6702, 0.5431], ["N", 0.3328, 0.9997, 0.542], ["N", 0.1667, 0.1689, 0.543], ["N", 0.3311, 0.4982, 0.5411], ["N", 0.5029, 0.8378, 0.5426], ["N", 0.5024, 0.3368, 0.5435], ["N", 0.6709, 0.6689, 0.5424], ["N", 0.8405, 0.0016, 0.5421], ["N", 0.6703, 0.1656, 0.5424], ["N", 0.828, 0.4946, 0.5421], ["N", 0.9986, 0.8294, 0.5423], ["N", 0.9965, 0.3321, 0.5442], ["Ga", 0.1667, 0.6674, 0.5042], ["Ga", 0.3331, 0.998, 0.5033], ["Ga", 0.1648, 0.1674, 0.5038], ["Ga", 0.3322, 0.4989, 0.5034], ["Ga", 0.5007, 0.8344, 0.5039], ["Ga", 0.5024, 0.3355, 0.5036], ["Ga", 0.6683, 0.6677, 0.5039], ["Ga", 0.8347, 0.0011, 0.5039], ["Ga", 0.6681, 0.1667, 0.5043], ["Ga", 0.8325, 0.4992, 0.5039], ["Ga", 0.9996, 0.8327, 0.5041], ["Ga", 0.9989, 0.3326, 0.505], ["N", 0.0, 0.5, 0.4912], ["N", 0.1667, 0.8333, 0.4912], ["N", 0.0, 0.0, 0.4912], ["N", 0.1667, 0.3333, 0.4912], ["N", 0.3333, 0.6667, 0.4912], ["N", 0.3333, 0.1667, 0.4912], ["N", 0.5, 0.5, 0.4912], ["N", 0.6667, 0.8333, 0.4912], ["N", 0.5, 0.0, 0.4912], ["N", 0.6667, 0.3333, 0.4912], ["N", 0.8333, 0.6667, 0.4912], ["N", 0.8333, 0.1667, 0.4912], ["Ga", 0.0, 0.5, 0.4525], ["Ga", 0.1667, 0.8333, 0.4525], ["Ga", 0.0, 0.0, 0.4525], ["Ga", 0.1667, 0.3333, 0.4525], ["Ga", 0.3333, 0.6667, 0.4525], ["Ga", 0.3333, 0.1667, 0.4525], ["Ga", 0.5, 0.5, 0.4525], ["Ga", 0.6667, 0.8333, 0.4525], ["Ga", 0.5, 0.0, 0.4525], ["Ga", 0.6667, 0.3333, 0.4525], ["Ga", 0.8333, 0.6667, 0.4525], ["Ga", 0.8333, 0.1667, 0.4525], ["N", 0.1667, 0.6667, 0.4398], ["N", 0.3333, 1.0, 0.4398], ["N", 0.1667, 0.1667, 0.4398], ["N", 0.3333, 0.5, 0.4398], ["N", 0.5, 0.8333, 0.4398], ["N", 0.5, 0.3333, 0.4398], ["N", 0.6667, 0.6667, 0.4398], ["N", 0.8333, 1.0, 0.4398], ["N", 0.6667, 0.1667, 0.4398], ["N", 0.8333, 0.5, 0.4398], ["N", 0.0, 0.8333, 0.4398], ["N", 1.0, 0.3333, 0.4398], ["Ga", 0.1667, 0.6667, 0.4011], ["Ga", 0.3333, 1.0, 0.4011], ["Ga", 0.1667, 0.1667, 0.4011], ["Ga", 0.3333, 0.5, 0.4011], ["Ga", 0.5, 0.8333, 0.4011], ["Ga", 0.5, 0.3333, 0.4011], ["Ga", 0.6667, 0.6667, 0.4011], ["Ga", 0.8333, 1.0, 0.4011], ["Ga", 0.6667, 0.1667, 0.4011], ["Ga", 0.8333, 0.5, 0.4011], ["Ga", 0.0, 0.8333, 0.4011], ["Ga", 1.0, 0.3333, 0.4011], ["N", 0.0, 0.5, 0.3884], ["N", 0.1667, 0.8333, 0.3884], ["N", 0.0, 0.0, 0.3884], ["N", 0.1667, 0.3333, 0.3884], ["N", 0.3333, 0.6667, 0.3884], ["N", 0.3333, 0.1667, 0.3884], ["N", 0.5, 0.5, 0.3884], ["N", 0.6667, 0.8333, 0.3884], ["N", 0.5, 0.0, 0.3884], ["N", 0.6667, 0.3333, 0.3884], ["N", 0.8333, 0.6667, 0.3884], ["N", 0.8333, 0.1667, 0.3884], ["Ga", 0.0, 0.5, 0.3497], ["Ga", 0.1667, 0.8333, 0.3497], ["Ga", 0.0, 0.0, 0.3497], ["Ga", 0.1667, 0.3333, 0.3497], ["Ga", 0.3333, 0.6667, 0.3497], ["Ga", 0.3333, 0.1667, 0.3497], ["Ga", 0.5, 0.5, 0.3497], ["Ga", 0.6667, 0.8333, 0.3497], ["Ga", 0.5, 0.0, 0.3497], ["Ga", 0.6667, 0.3333, 0.3497], ["Ga", 0.8333, 0.6667, 0.3497], ["Ga", 0.8333, 0.1667, 0.3497], ["N", 0.1667, 0.6667, 0.337], ["N", 0.3333, 1.0, 0.337], ["N", 0.1667, 0.1667, 0.337], ["N", 0.3333, 0.5, 0.337], ["N", 0.5, 0.8333, 0.337], ["N", 0.5, 0.3333, 0.337], ["N", 0.6667, 0.6667, 0.337], ["N", 0.8333, 1.0, 0.337], ["N", 0.6667, 0.1667, 0.337], ["N", 0.8333, 0.5, 0.337], ["N", 0.0, 0.8333, 0.337], ["N", 1.0, 0.3333, 0.337], ["H", 0.3333, 1.0, 0.3168], ["H", 0.1667, 0.1667, 0.3168], ["H", 0.3333, 0.5, 0.3168], ["H", 0.5, 0.8333, 0.3168], ["H", 0.6667, 0.6667, 0.3168], ["H", 0.6667, 0.1667, 0.3168], ["H", 0.8333, 0.5, 0.3168], ["H", 0.0, 0.8333, 0.3168], ["H", 1.0, 0.3333, 0.3168], ["Ga", 0.9935, 0.5028, 0.9983], ["Ga", 0.1715, 0.8364, 0.0076], ["Ga", 0.0012, 0.0013, 0.9967], ["Ga", 0.1754, 0.3399, 0.9988], ["Ga", 0.3345, 0.6714, 0.9987], ["Ga", 0.3276, 0.1615, 0.9968], ["Ga", 0.5094, 0.5211, 0.0001], ["Ga", 0.65, 0.8095, 0.0014], ["Ga", 0.4993, 0.9954, 0.9997], ["Ga", 0.6619, 0.3331, 0.9975], ["Ga", 0.8362, 0.6668, 0.9984], ["Ga", 0.8317, 0.1649, 0.0056], ["N", 0.1649, 0.6648, 0.0132], ["N", 0.3393, 0.0037, 0.0138], ["N", 0.1639, 0.1671, 0.0118], ["N", 0.3366, 0.5084, 0.0129], ["N", 0.4987, 0.8323, 0.0137], ["N", 0.4936, 0.3375, 0.0101], ["N", 0.6788, 0.6666, 0.0159], ["N", 0.8255, 0.9912, 0.0105], ["N", 0.6637, 0.1648, 0.0123], ["N", 0.8277, 0.4974, 0.0127], ["N", 0.0033, 0.8369, 0.0123], ["N", 0.0009, 0.3345, 0.0115], ["Ga", 0.1666, 0.6643, 0.0518], ["Ga", 0.3359, 0.0029, 0.0521], ["Ga", 0.1668, 0.1668, 0.0502], ["Ga", 0.3343, 0.5014, 0.051], ["Ga", 0.4994, 0.833, 0.0516], ["Ga", 0.4988, 0.3344, 0.0496], ["Ga", 0.6681, 0.6656, 0.0528], ["Ga", 0.8324, 0.9968, 0.0509], ["Ga", 0.6647, 0.167, 0.0514], ["Ga", 0.8318, 0.4998, 0.0506], ["Ga", 0.9977, 0.8332, 0.0514], ["Ga", 0.0023, 0.3355, 0.051], ["N", 0.0, 0.5, 0.0641], ["N", 0.1667, 0.8333, 0.0641], ["N", 0.0, 0.0, 0.0641], ["N", 0.1667, 0.3333, 0.0641], ["N", 0.3333, 0.6667, 0.0641], ["N", 0.3333, 0.1667, 0.0641], ["N", 0.5, 0.5, 0.0641], ["N", 0.6667, 0.8333, 0.0641], ["N", 0.5, 0.0, 0.0641], ["N", 0.6667, 0.3333, 0.0641], ["N", 0.8333, 0.6667, 0.0641], ["N", 0.8333, 0.1667, 0.0641], ["Ga", 0.0, 0.5, 0.1028], ["Ga", 0.1667, 0.8333, 0.1028], ["Ga", 0.0, 0.0, 0.1028], ["Ga", 0.1667, 0.3333, 0.1028], ["Ga", 0.3333, 0.6667, 0.1028], ["Ga", 0.3333, 0.1667, 0.1028], ["Ga", 0.5, 0.5, 0.1028], ["Ga", 0.6667, 0.8333, 0.1028], ["Ga", 0.5, 0.0, 0.1028], ["Ga", 0.6667, 0.3333, 0.1028], ["Ga", 0.8333, 0.6667, 0.1028], ["Ga", 0.8333, 0.1667, 0.1028], ["N", 0.1667, 0.6667, 0.1155], ["N", 0.3333, 1.0, 0.1155], ["N", 0.1667, 0.1667, 0.1155], ["N", 0.3333, 0.5, 0.1155], ["N", 0.5, 0.8333, 0.1155], ["N", 0.5, 0.3333, 0.1155], ["N", 0.6667, 0.6667, 0.1155], ["N", 0.8333, 1.0, 0.1155], ["N", 0.6667, 0.1667, 0.1155], ["N", 0.8333, 0.5, 0.1155], ["N", 0.0, 0.8333, 0.1155], ["N", 1.0, 0.3333, 0.1155], ["Ga", 0.1667, 0.6667, 0.1542], ["Ga", 0.3333, 1.0, 0.1542], ["Ga", 0.1667, 0.1667, 0.1542], ["Ga", 0.3333, 0.5, 0.1542], ["Ga", 0.5, 0.8333, 0.1542], ["Ga", 0.5, 0.3333, 0.1542], ["Ga", 0.6667, 0.6667, 0.1542], ["Ga", 0.8333, 1.0, 0.1542], ["Ga", 0.6667, 0.1667, 0.1542], ["Ga", 0.8333, 0.5, 0.1542], ["Ga", 0.0, 0.8333, 0.1542], ["Ga", 1.0, 0.3333, 0.1542], ["N", 0.0, 0.5, 0.1669], ["N", 0.1667, 0.8333, 0.1669], ["N", 0.0, 0.0, 0.1669], ["N", 0.1667, 0.3333, 0.1669], ["N", 0.3333, 0.6667, 0.1669], ["N", 0.3333, 0.1667, 0.1669], ["N", 0.5, 0.5, 0.1669], ["N", 0.6667, 0.8333, 0.1669], ["N", 0.5, 0.0, 0.1669], ["N", 0.6667, 0.3333, 0.1669], ["N", 0.8333, 0.6667, 0.1669], ["N", 0.8333, 0.1667, 0.1669], ["Ga", 0.0, 0.5, 0.2056], ["Ga", 0.1667, 0.8333, 0.2056], ["Ga", 0.0, 0.0, 0.2056], ["Ga", 0.1667, 0.3333, 0.2056], ["Ga", 0.3333, 0.6667, 0.2056], ["Ga", 0.3333, 0.1667, 0.2056], ["Ga", 0.5, 0.5, 0.2056], ["Ga", 0.6667, 0.8333, 0.2056], ["Ga", 0.5, 0.0, 0.2056], ["Ga", 0.6667, 0.3333, 0.2056], ["Ga", 0.8333, 0.6667, 0.2056], ["Ga", 0.8333, 0.1667, 0.2056], ["N", 0.1667, 0.6667, 0.2183], ["N", 0.3333, 1.0, 0.2183], ["N", 0.1667, 0.1667, 0.2183], ["N", 0.3333, 0.5, 0.2183], ["N", 0.5, 0.8333, 0.2183], ["N", 0.5, 0.3333, 0.2183], ["N", 0.6667, 0.6667, 0.2183], ["N", 0.8333, 1.0, 0.2183], ["N", 0.6667, 0.1667, 0.2183], ["N", 0.8333, 0.5, 0.2183], ["N", 0.0, 0.8333, 0.2183], ["N", 1.0, 0.3333, 0.2183], ["H", 0.3333, 1.0, 0.2384], ["H", 0.1667, 0.1667, 0.2384], ["H", 0.3333, 0.5, 0.2384], ["H", 0.5, 0.8333, 0.2384], ["H", 0.6667, 0.6667, 0.2384], ["H", 0.6667, 0.1667, 0.2384], ["H", 0.8333, 0.5, 0.2384], ["H", 0.0, 0.8333, 0.2384], ["H", 1.0, 0.3333, 0.2384], ["Ca", 0.3514, 0.7516, 0.8928], ["B", 0.6482, 0.4026, 0.6956], ["O", 0.8298, 0.3792, 0.8417], ["Ca", 0.3419, 0.9145, 0.7561], ["O", 0.608, 0.2766, 0.6858], ["O", 0.6918, 0.8547, 0.5901], ["B", 0.2292, 0.8933, 0.6955], ["B", 0.7704, 0.0411, 0.6535], ["O", 0.7546, 0.7755, 0.7783], ["O", 0.4723, 0.9589, 0.964], ["O", 0.7795, 0.6286, 0.7332], ["O", 0.9157, 0.5747, 0.6312], ["O", 0.91, 0.1464, 0.6502], ["Ca", 0.5337, 0.7664, 0.7844], ["B", 0.646, 0.9725, 0.9105], ["O", 0.8447, 0.691, 0.9629], ["B", 0.1337, 0.9671, 0.6031], ["Ca", 0.949, 0.6312, 0.838], ["O", 0.5996, 0.5498, 0.9142], ["O", 0.5843, 0.8284, 0.9127], ["O", 0.9168, 0.9638, 0.7506], ["B", 0.5318, 0.4035, 0.9136], ["B", 0.419, 0.6793, 0.6487], ["O", 0.0639, 0.446, 0.7607], ["O", 0.9798, 0.5197, 0.9636], ["O", 0.774, 0.5227, 0.6906], ["O", 0.7589, 0.5655, 0.7879], ["O", 0.2507, 0.4842, 0.8429], ["O", 0.6441, 0.3061, 0.9627], ["Ca", 0.4029, 0.1616, 0.7095], ["O", 0.5703, 0.4372, 0.7121], ["O", 0.055, 0.7646, 0.7609], ["Ca", 0.9943, 0.8408, 0.7226], ["O", 0.8749, 0.3347, 0.6639], ["B", 0.9065, 0.7414, 0.8937], ["O", 0.7342, 0.2886, 0.7503], ["B", 0.5643, 0.1644, 0.6043], ["O", 0.5458, 0.1597, 0.6306], ["O", 0.237, 0.5503, 0.726], ["O", 0.5057, 0.5528, 0.5891], ["B", 0.4283, 0.6039, 0.6007], ["O", 0.9963, 0.4721, 0.7175], ["B", 0.9987, 0.5774, 0.894], ["O", 0.7906, 0.0453, 0.9177], ["Ca", 0.7269, 0.2611, 0.8835], ["O", 0.4267, 0.7704, 0.7386], ["O", 0.4416, 0.61, 0.6276], ["Ca", 0.7916, 0.4921, 0.9383], ["B", 0.3885, 0.5908, 0.8406], ["O", 0.8387, 0.6378, 0.5919], ["Ca", 0.0044, 0.5696, 0.6775], ["O", 0.6208, 0.5706, 0.6548], ["O", 0.9572, 0.3012, 0.8111], ["O", 0.8496, 0.6962, 0.8696], ["Ca", 0.5642, 0.4748, 0.7581], ["O", 0.4591, 0.6799, 0.8615], ["Ca", 0.1037, 0.188, 0.6241], ["B", 0.7093, 0.5912, 0.7097], ["B", 0.8091, 0.9155, 0.7686], ["B", 0.5936, 0.1996, 0.7456], ["O", 0.6698, 0.6817, 0.6973], ["O", 0.3517, 0.6555, 0.5891], ["B", 0.9027, 0.1545, 0.903], ["O", 0.2114, 0.3732, 0.9638], ["O", 0.6071, 0.3387, 0.9068], ["Ca", 0.4122, 0.5481, 0.9369], ["Ca", 0.8961, 0.5267, 0.7545], ["O", 0.4482, 0.6088, 0.8159], ["B", 0.8176, 0.704, 0.7884], ["B", 0.0992, 0.4844, 0.7346], ["Ca", 0.7855, 0.2259, 0.7049], ["O", 0.3973, 0.3267, 0.9228], ["O", 0.4908, 0.2282, 0.7528], ["B", 0.917, 0.5854, 0.6048], ["O", 0.9736, 0.6772, 0.9074], ["Ca", 0.0836, 0.4404, 0.9382], ["O", 0.4947, 0.0376, 0.5907], ["B", 0.9565, 0.0654, 0.7276], ["Ca", 0.6497, 0.7102, 0.8813], ["Ca", 0.8757, 0.2132, 0.7685], ["Ca", 0.5036, 0.886, 0.699], ["B", 0.7431, 0.9788, 0.6042], ["O", 0.7224, 0.9495, 0.6313], ["O", 0.1671, 0.8714, 0.5921], ["O", 0.0968, 0.3734, 0.648], ["O", 0.2876, 0.8539, 0.9324], ["Ca", 0.2169, 0.5089, 0.7991], ["O", 0.2555, 0.5448, 0.9099], ["Ca", 0.0631, 0.8373, 0.9434], ["O", 0.1044, 0.7905, 0.6865], ["O", 0.5609, 0.6739, 0.9728], ["Ca", 0.4768, 0.1389, 0.9363], ["O", 0.1169, 0.6427, 0.8116], ["B", 0.8926, 0.336, 0.827], ["O", 0.9499, 0.7872, 0.8009], ["O", 0.9867, 0.9917, 0.9611], ["Ca", 0.1764, 0.1896, 0.9395], ["O", 0.5803, 0.0426, 0.9031], ["O", 0.3244, 0.7204, 0.6469], ["O", 0.6464, 0.2957, 0.5923], ["O", 0.6954, 0.0258, 0.6748], ["O", 0.1974, 0.0374, 0.6252], ["O", 0.8081, 0.1089, 0.5932], ["O", 0.2381, 0.9449, 0.721], ["O", 0.9305, 0.4461, 0.9046], ["Ca", 0.1115, 0.4052, 0.8777], ["O", 0.3169, 0.7065, 0.9635], ["Ca", 0.6983, 0.6908, 0.619], ["B", 0.222, 0.7634, 0.802], ["O", 0.7418, 0.9803, 0.7769], ["B", 0.5985, 0.6422, 0.6736], ["O", 0.1967, 0.8781, 0.7979], ["O", 0.995, 0.5403, 0.5902], ["O", 0.0358, 0.0497, 0.71], ["O", 0.0834, 0.6174, 0.8728], ["O", 0.8806, 0.1871, 0.8783], ["B", 0.0651, 0.8113, 0.7857], ["B", 0.3601, 0.6265, 0.7408], ["B", 0.3574, 0.8382, 0.953], ["O", 0.0355, 0.9981, 0.5915], ["Ca", 0.1597, 0.5326, 0.6172], ["O", 0.1672, 0.351, 0.593], ["O", 0.9061, 0.1537, 0.7286], ["O", 0.5533, 0.0809, 0.7298], ["O", 0.2847, 0.0922, 0.9634], ["O", 0.41, 0.5641, 0.7576], ["B", 0.962, 0.2911, 0.6547], ["O", 0.3523, 0.9595, 0.681], ["O", 0.504, 0.697, 0.6705], ["Ca", 0.7689, 0.8354, 0.9421], ["Ca", 0.3457, 0.9473, 0.6361], ["Ca", 0.7047, 0.3735, 0.645], ["O", 0.0292, 0.2312, 0.9151], ["O", 0.8982, 0.8389, 0.9084], ["O", 0.342, 0.7801, 0.7919]]}, "definitions": "The barrier for holes is the channel's valence edge less the insulator's, and that for electrons is the insulator's conduction edge less the channel's. By our own rule, the glass's valence edge passes over one filled level for every 20 anions, which in oxides usually puts it 0.2 to 0.7 eV under the highest, and with nitrogen can put it further. Its conduction edge passes over up to as many empty levels that are spread over fewer than ten atoms.", "run_times": ["r²SCAN and HSE06 on the channel's crystal (4 atoms): 11 s on 16 vCPUs (Intel Xeon).", "melt, quench and vibrations of the glass with PET-MAD, 6 runs (126 atoms): 2,785 to 2,914 s each on 4 vCPUs (AMD EPYC).", "r²SCAN relaxation of the glass in the DFT code, 6 runs (126 atoms): 351 to 1,269 s each on 16 vCPUs (AMD EPYC).", "levels of the glass in the DFT code, once with HSE06 and twice with dielectric-dependent PBE0, 6 runs (126 atoms): 346 to 601 s each on 16 vCPUs (AMD EPYC, Intel Xeon).", "melt and quench of the insulator on the channel with PET-MAD, 10 runs (303 atoms): 808 to 1,700 s each on 16 vCPUs (AMD EPYC, Intel Xeon).", "r²SCAN relaxation of the stack in the DFT code, 10 runs (393 atoms): 502 to 1,156 s each on 16 vCPUs (AMD EPYC, Intel Xeon)."]}